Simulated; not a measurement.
{"formula": "IrSbTe", "space_group": "P2_13", "property": "quasiparticle band gap", "method": {"name": "G₀W₀ from r²SCAN, without phonons or spin–orbit coupling, but for the values that name the coupling", "program": "dft", "known_error": "In our tests on nine compounds of Fe, Co, Ni, Ru or Pt without moments, whose gaps are under 3 eV, G₀W₀ from r²SCAN missed the measured gap by 0.25 eV on average, and was usually too wide."}, "notes": ["For the gap with spin–orbit coupling, each band edge is moved as the coupling moves it in r²SCAN.", "The DFT code gives the quasiparticle levels, and our own scripts extrapolate them in plane waves and k-points and interpolate them onto a denser mesh of k-points.", "Coordinates of k are in the reciprocal axes of the conventional cell."], "values": {"band_gap_eV": 1.12, "gap_type": "indirect", "valence_top_at": "near k = (0.37, 0, 0.34)", "conduction_bottom_at": "Γ", "least_direct_gap_eV": 1.56, "least_direct_gap_at": "near k = (0.2, 0, 0)", "numerical_error_eV": 0.07, "quasiparticle_weight_at_valence_top": 0.79, "quasiparticle_weight_at_conduction_bottom": 0.8, "gap_between_the_same_states_in_r²SCAN_eV": 0.92, "gap_between_the_same_states_with_bare_exchange_eV": 5.7, "band_gap_with_spin_orbit_eV": 1.09, "least_direct_gap_with_spin_orbit_eV": 1.49}, "structure": {"cell": {"a": 6.448}, "sites": [["Ir", "4a", 0.0021, 0.0021, 0.0021], ["Sb", "4a", 0.6268, 0.6268, 0.6268], ["Te", "4a", 0.3749, 0.3749, 0.3749]], "relaxed_in": "r²SCAN", "starting_structure": "a calculated one from the Materials Project"}, "ground_state": {"method": "r²SCAN", "program": "dft", "energy_above_hull_meV_per_atom": 0, "band_gap_eV": 0.92, "band_gap_with_spin_orbit_eV": 0.89, "magnetic_order": "none"}, "notes_on_the_results": {"notes": ["On 64 k-points, with the screening and the empty bands cut off at 100 eV, G₀W₀'s gap is an unconverged 0.94 eV. Extrapolating the mesh, from 32 and 64 points, changes that by 0.00 eV. Extrapolating the basis, by runs with harder PAW files and cutoffs of up to 260 eV on a coarser mesh, and by a remainder that is fitted to higher cutoffs in small cells, changes it by +0.18 eV. An edge lies between the mesh's points, where the correction is interpolated. The numerical error is about ±0.07 eV, mostly from the basis."]}, "run_times": {"this_property": ["G₀W₀@r²SCAN quasiparticle energies with their ground state, 3 runs (12 atoms): from 23 s (32 k-points, 705 bands, 100 eV screening cutoff) to 49 s (4×4×4 k-mesh, 705 bands, 100 eV screening cutoff) on 16 vCPUs (AMD EPYC), summing to 1.9 min.", "G₀W₀@r²SCAN quasiparticle energies with their ground state, 3 runs (12 atoms, 2 k-points): from 13 s (705 bands, 100 eV screening cutoff) to 49 s (1,426 bands, 165 eV screening cutoff) on 4 vCPUs (AMD EPYC), summing to 96 s.", "r²SCAN single point with band energies, 2 runs (12 atoms, 32 k-points): 8 s (bands at 7 k-points) and 8 s (bands at 1 k-point) on 4 vCPUs (AMD EPYC).", "r²SCAN+SOC single point with band energies (12 atoms, 32 k-points, with a search for the band edges over many further k-points): 12 s on 16 vCPUs (AMD EPYC).", "Together these used 41 vCPU-minutes."]}}